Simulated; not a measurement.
{"formula": "La(OH)3", "space_group": "P6_3/m", "property": "relaxed structure and formation energy", "method": {"name": "r²SCAN", "program": "dft", "known_error": "On oxides and halides in our tests, it missed measured formation enthalpies by 0.07 eV per atom and volumes by 1% on average. Its competing phases and elements may have used any of our builds. Put on one zero, their energies agreed within 0.13 meV per atom in nine of ten, but about one magnetic run in fifty ended in another state."}, "notes": ["The hull is built from a list of measured and predicted phases of these elements, in the same method. Most of those were relaxed by a learned potential and then loosely by DFT, which in a few left the potential's cell as it was.", "The formation energy leaves out zero-point energy, which matters with so much hydrogen.", "The formation energy is relative to double hcp La, O₂ molecules and H₂ molecules.", "The gap in r²SCAN is typically 20 to 30% too narrow, by our tests."], "caution": "Some of these results are doubtful; see the notes after them.", "values": {"formation_energy_eV_per_atom": -2.086, "energy_above_hull_meV_per_atom": 0, "cohesive_energy_eV_per_atom": 4.87, "band_gap_eV": 4.29, "gap_is_direct": true, "least_direct_gap_eV": 4.29, "density_g_per_cm3": 4.42, "volume_Å3_per_atom": 10.2, "magnetic_order": "none", "dimensions_of_bonding": 3, "is_polar": false, "nearest_neighbours_Å": {"O–H": 0.96, "La–O": 2.55}, "neighbours": {"La": "9 O (3 at 2.55 and 6 at 2.59 Å) [LaO₉ tricapped trigonal prism]", "O": "1 H at 0.96 Å and 3 La (1 at 2.55 and 2 at 2.59 Å)", "H": "1 O at 0.96 Å, facing 2 O at 2.50 Å (O–H···O 115°)"}, "shortest_distances_of_other_pairs_Å": {"La–La": 3.84}, "lowest_mixture_of_other_formulas": [{"formula": "LaO(OH)", "space_group": "P2_1", "share_of_atoms": 0.571, "formation_energy_eV_per_atom": -2.78, "structure_is_by_analogy": true}, {"formula": "H2O", "space_group": "Cmc2_1", "share_of_atoms": 0.429, "formation_energy_eV_per_atom": -1.045, "structure_is_from": "the Materials Project"}], "energy_above_that_mixture_meV_per_atom": -49}, "measured": ["The measured enthalpy of formation is −2.096 eV per atom, at 298 K, by solution calorimetry, taken here to be of the form with space group P6_3/m (from the paper “The standard enthalpies of formation of hydroxides: Pt. 4”).", "The measured heat capacity is 16.77 J/(K·mol of atoms), by adiabatic calorimetry (quoted by Padilla and Gysi, Geochimica et Cosmochimica Acta, 2024).", "The measured standard entropy is 16.83 J/(K·mol of atoms), at 298.15 K (quoted by Pan and Zhu, arXiv:2405.03515, 2024).", "The measured highest infrared-active phonon that isn't an LO mode is 3616 cm⁻¹, an O–H stretch, at room temperature, by infrared spectroscopy, on a powder (Yu et al., Nanomaterials, 2020).", "The measured quadrupole coupling of its La atoms is 22 MHz, for ¹³⁹La, by nuclear magnetic resonance, on a powder (Spencer Noakes, thesis, 2013).", "A measured enthalpy of formation is usually for about 298 K, and from the elements in their standard states. It includes zero-point motion and the heat that the compound and its elements take up from 0 K, which a calculated formation energy leaves out.", "Measured: density 4.445 g/cm³ (hexagonal).", "Measured: density 4.45 g/cm³ (hexagonal).", "Measured: density 4.44 g/cm³.", "Measured: formation enthalpy -1410 kJ/mol (298.15 K).", "Measured: formation enthalpy -1415.5 kJ/mol.", "Measured: formation enthalpy -1408.7 kJ/mol (298 K)."], "structure": {"cell": {"a": 6.552, "c": 3.84}, "sites": [["La", "2c", "1/3", "2/3", 0.25], ["O", "6h", 0.3913, 0.082, 0.25], ["H", "6h", 0.2762, 0.1324, 0.25]], "relaxed_in": "r²SCAN", "before_relaxation": {"source": "a calculated one from the Materials Project", "space_group": "P1", "cell": {"a": 3.831, "b": 6.571, "c": 6.612, "alpha": 60.58, "beta": 87.82, "gamma": 87.61}, "sites": [["La", "1a", 0, 0, 0], ["La", "1a", 0.4902, 0.3303, 0.3376], ["O", "1a", 0.0014, 0.0589, 0.5844], ["O", "1a", 0.0118, 0.3562, 0.0583], ["O", "1a", 0.4916, 0.9766, 0.2685], ["O", "1a", 0.5074, 0.2819, 0.7456], ["O", "1a", 0.5269, 0.7452, 0.9782], ["O", "1a", 0.9846, 0.5842, 0.3621], ["H", "1a", 0.0301, 0.9411, 0.5353], ["H", "1a", 0.4031, 0.3831, 0.8034], ["H", "1a", 0.5087, 0.801, 0.8123], ["H", "1a", 0.5154, 0.8083, 0.3728], ["H", "1a", 0.9152, 0.5307, 0.5247], ["H", "1a", 0.9167, 0.5144, 0.9614]]}}, "notes_on_the_results": {"notes": ["DFT reaches this structure both by itself and after a learned potential has taken the relaxation's first steps. No distortion of lower symmetry was looked for, except any that an order of spins or orbitals brings, so the crystal may be unstable against one.", "The crystal's relaxation began in space group P1 with 14 atoms in the primitive cell, and ended within 0.03 Å of the higher symmetry of space group P6_3/m.", "Through its 9 O, La shares faces with 2 La, and edges with 6 La.", "Another structure of this formula, one from the Materials Project in space group P6_3, is level with the crystal, and has nearly the same volume.", "The relaxed crystal is itself among the listed phases, one from the Materials Project, and the Materials Project or the COD lists a sample in that entry's space group, which needn't be the relaxed crystal's.", "No moments survive from a start with parallel spins.", "The band gap is direct, at Γ."]}, "run_times": {"relaxation_and_ground_state": ["The learned potential PET-MAD, first guess at the structure, which DFT may not use (14 atoms): 11 s on 4 vCPUs (Intel Xeon).", "r²SCAN single point, 2 runs (14 atoms, 72 k-points, spin-polarised): 16 to 24 s each on 4 vCPUs (Intel Xeon).", "r²SCAN relaxation, 3 runs (14 atoms): from 8 s (45 k-points, 6 steps) to 11 s (288 k-points, 2 steps) on 16 vCPUs (Intel Xeon), summing to 30 s.", "r²SCAN single point with band energies (14 atoms, 72 k-points, bands at 259 k-points): 7 s on 16 vCPUs (Intel Xeon).", "r²SCAN single point with band energies (14 atoms, 72 k-points, bands at 7 k-points): 8 s on 4 vCPUs (Intel Xeon).", "Together these used 14 vCPU-minutes."]}}